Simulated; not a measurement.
{"formula": "Yb2Cd(BO3)2", "space_group": "C2/m", "property": "optical response and colour of a metal", "method": {"name": "r²SCAN", "program": "dft", "known_error": "In our tests on 21 metals, its reflectance near 633 nm missed the measured one by 4 percentage points in the median, but by 19 to 28 in copper, TiN and AuAl₂, and in an earlier test by 38 in VN."}, "notes": ["The spectrum is that of independent particles, without local fields or spin–orbit coupling. The free electrons' damping isn't calculated, but taken as 0.1 eV. The transitions between bands are smeared by 0.1 eV, and their lifetimes, which would smooth peaks and dips, are left out.", "A reflectance is a flat surface's at normal incidence, and the colour is that of its mirror reflection in daylight. They and ε are means over polarisations. The film is free-standing and has that mean ε, and the sunlight is AM1.5G. The sphere is far smaller than the wavelength, and a value for a range is a mean over photon energy.", "Correlation, which makes the electrons of a narrow f band heavier, is left out, so the real plasma energies are probably lower. r²SCAN misplaces the f levels of Yb, so the transitions from or to them are unreliable.", "The lowest plasmon is taken as the first energy at which ε₁ rises through zero with an ε₂ under 2, or under 5 if that zero is sharp.", "The remaining notes are on the crystal's structure and ground state.", "r²SCAN binds trivalent Yb too weakly, by about 0.6 eV for each Yb atom beyond its usual error, and divalent YbCl₂ by 0.4, in our tests against measurement."], "caution": "The crystal's structure or ground state is in some doubt; see the notes after the results.", "structure": {"cell": {"a": 9.01, "b": 5.136, "c": 6.191, "beta": 118.35}, "sites": [["Yb", "4i", 0.2054, 0, 0.6864], ["Cd", "2a", 0, 0, 0], ["B", "4i", 0.4632, 0, 0.2553], ["O", "4i", 0.2918, 0, 0.1299], ["O", "8j", 0.0564, 0.2702, 0.3195]], "relaxed_in": "r²SCAN", "starting_structure": "a calculated one from the Open Quantum Materials Database"}, "values": {"unscreened_plasma_energy_of_free_electrons_eV": 0.92, "least_unscreened_plasma_energy_over_polarisations_eV": 0.81, "polarisation_of_plasmon_and_onset": "in the direction in which the crystal conducts best", "lowest_plasmon_eV": null, "interband_onset_eV": null, "reflectance_percent": {"450 nm": 11, "550 nm": 8, "633 nm": 8, "650 nm": 8}, "permittivity_at_633_nm": {"ε1": 2.6, "ε2": 1.2}, "interband_ε2": {"0.5 eV": 8.1, "0.75 eV": 2.4, "1 eV": 1.4, "1.25 eV": 2.1, "1.5 eV": 2.8, "2 eV": 1.1, "3 eV": 0.93, "5 eV": 0.86}, "colour_CIELAB": {"L*": 34, "a*": 2, "b*": -7, "C*": 8}, "sunlight_absorbed_by_an_opaque_piece_percent": 88, "daylight_through_a_10_nm_film_percent": 91, "width_of_hyperbolic_range_eV": 0.0, "absorption_of_a_small_sphere_in_water_um2_per_um3": {"400 to 700 nm": 5.0, "700 to 1350 nm": 6.3}, "mean_interband_ε2_from_800_to_2500_nm": 2.6}, "ground_state": {"method": "r²SCAN", "program": "dft", "energy_above_hull_meV_per_atom": 240, "magnetic_order": "none"}, "notes_on_the_results": {"notes": ["The free electrons' plasma energy is 0.92 eV (1.0 along c, 0.9 along b and 0.8 perpendicular to the bc plane). The plasmon is given for light polarised in the direction in which the crystal conducts best. That polarisation's ε₁ first rises through zero at 0.28 eV, but with an ε₂ of 10 that is too damped to count as a plasmon. That polarisation has no plasmon up to 24 eV.", "Up to 8 eV, the mean ε₂ of the transitions between bands has local peaks of 10 at 0.4 eV, 2.7 at 1.5 eV and 0.93 at 3.0 eV. For light polarised in the direction in which the crystal conducts best, the ε₂ of the transitions between bands is already over 1 at 0.3 eV, the lowest energy that is looked at, so no onset is given. But it falls under 1 higher up. Counting only energies below 5 eV, it stays there longest from 3.08 eV, and that stretch ends at 4.34 eV.", "Between 0.5 and 5 eV, a small sphere of it in water absorbs with its most prominent peak at 1.64 eV, where its cross-section for each volume is 9.9 μm² per μm³ and ε is 1.7 + 3.9i for the polarisation that absorbs most. The sphere's plasmon needs ε₁ near −3.5 and a small ε₂.", "From 0.45 eV to 0.77 eV, ε₁ is negative for one polarisation and positive for another. But to count as hyperbolic it has to be larger in size than ε₂ in both, and no such range is 0.05 eV wide. Within that stretch it comes nearest at 0.64 eV, where ε is −1.9 + 5.3i at 3° from c and 1.4 + 3.5i nearly perpendicular to the bc plane.", "The remaining notes are on the crystal's structure and ground state.", "r²SCAN puts ytterbium's filled 4f states too high, which often closes a gap. In that functional the crystal's electrons nearly fill whole bands, so the real one may well be a semiconductor.", "Spin–orbit coupling takes the ground state's density of states at the Fermi level from 0.38 to 0.23 per eV per atom."]}, "run_times": {"this_property": ["r²SCAN single point with independent-particle optics (11 atoms, 480 k-points, 240-point k-mesh for the optics, 108 bands, k·p interpolation between the k-points): 79 s on 16 vCPUs (Intel Xeon)."]}}